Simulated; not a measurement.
{"material": "amorphous SiO₂/largely crystalline HfO₂ with an oxide layer of 75% Y and 25% W", "family": "dipole layers between amorphous silica and largely crystalline hafnia", "design": {"dopant": "Y", "codopant": "W", "share": 25}, "added_cations_1e14_per_cm2": {"W": 1.81, "Y": 5.44}, "method": "Learned potentials made this structure. NEP89 quenched the two films, and PET-MAD relaxed them, and then, with every mass set to 25 u, melted the middle of the stack at 5000 K, held it at 3200 K for 4.5 ps, cooled it to 1400 K in 9 ps and then to 100 K, and relaxed it. r²SCAN at 500 eV (PAW, Γ point, dipole correction) then relaxed it for up to 12 steps, towards 0.12 eV/Å. Atoms tagged 0 stayed where the potentials put them, and those tagged 2 moved as one body. The undoped stacks' and crystalline oxides' values were calculated beforehand in the DFT code, with the same PAW files. A threshold shift is the vacuum step of a blank, which is the same stack with a layer of HfO₂, less this stack's.", "check_against_measurements": "This method missed its check: for six elements, differences between mean shifts were 0.32 V off, where 0.25 was allowed and predicting no change gives 0.44. That supports a large change's direction, and not its size. The other quantities are unchecked. No measured shift was compared for W. Measured with Y alone, in other stacks: −0.14 V for 0.1 nm of its oxide, and −0.22 V for 0.7 nm (Zheng et al., IEEE Transactions on Electron Devices, 2022).", "limits": "There is no silicon channel, gate metal or fixed charge, and the layer was put at the interface by hand. The potentials have no explicit long-range electrostatics. PET-MAD's energies favour large dipoles more than r²SCAN's do, so it probably exaggerates differences between layers. The slab's free faces can set its gap. The melt's height is fixed by an assumed volume for each oxide, which the added thickness mostly repeats.", "note": "This is one small glass. Its step scatters from glass to glass by 0.6 to 1.2 V, depending on the layer, so only the mean of many is a prediction. A state's shares are as the DFT code divides it among the atoms, and another division would give other shares.", "zero_of_the_shifts": "The blank only adds HfO₂ to HfO₂, which should shift nothing, yet its vacuum step lies 0.26 ± 0.05 V from that of the stack with no layer, for an unknown cause. So the zero of these shifts is unsure by about that much, and those from the blank were mostly more negative than the measured ones.", "threshold_shift_of_all_cells_V": {"mean": -0.401, "standard_error": 0.072, "cells": 128, "mean_from_the_stack_with_no_layer": -0.137}, "r2SCAN": {"vacuum_step_hafnia_less_silica_eV": -1.415, "slab_gap_eV": 3.242, "highest_filled_state_shares": {"Si": 0.0, "O": 0.94, "Hf": 0.01, "Y": 0.05, "W": 0.0}, "lowest_empty_state_shares": {"Si": 0.01, "O": 0.39, "Hf": 0.01, "Y": 0.03, "W": 0.56}, "threshold_shift_V": -0.19, "largest_force_left_eV_per_angstrom": 0.103, "dopants": {"W": {"effective_coordination_number": 4.46, "oxygen_bond_angstrom": 1.829, "share_of_its_oxygens_on_Si": 0.3, "share_of_its_oxygens_on_Hf": 0.3}, "Y": {"effective_coordination_number": 4.81, "oxygen_bond_angstrom": 2.234, "share_of_its_oxygens_on_Si": 0.27, "share_of_its_oxygens_on_Hf": 0.55}}, "Si_O_Si_bridges": 44, "oxygens_on_one_Si": 8, "O_O_bonds": 0}, "structure_from_the_learned_potentials": {"cell_angstrom": [10.5, 10.5, 30.0], "elements": "Si Si O O Si O O Si O Si Si Si O O O O Si Si O O O O Si O O O O O Si O Si O O O O O Si O Si O Si O O O O O O O O O Si O Si Si Si Si O Si O O O O O Si Si O O O O O O Si O Hf O Hf O O O O O O O O O Hf O Hf Hf O O O O O O Hf Hf O Hf Hf O O O O O O Hf Hf O Hf Hf Hf O O Hf O Hf O O Hf O Hf O O Hf Hf O Hf O O O O O O Hf O O O O Hf O Hf O O O O Y Y O O O O Y O O W Y Y O O W O O Y O O O", "tags": "01100001000110100010110101011010010101101011100000010111000111101101010122212111112121121221121211112112222111212221222222221211222111221122111111111111111111111111111", "positions_angstrom": [[4.136, 7.156, 6.515], [8.018, 10.081, 12.652], [9.155, 4.033, 16.167], [8.192, 3.64, 8.834], [0.783, 10.255, 6.167], [3.46, 0.611, 9.199], [5.888, 6.121, 8.734], [4.093, 6.45, 11.765], [10.328, 5.417, 8.112], [1.398, 2.364, 6.661], [1.23, 7.497, 6.086], [6.663, 7.471, 13.094], [9.131, 9.763, 11.506], [1.045, 3.868, 6.237], [3.283, 2.65, 10.628], [9.166, 0.664, 9.032], [3.33, 0.616, 7.592], [4.938, 7.411, 9.131], [2.621, 6.68, 12.418], [4.761, 0.127, 7.053], [5.866, 3.045, 10.793], [7.921, 6.544, 12.632], [5.347, 4.935, 7.712], [5.013, 0.696, 11.291], [4.253, 4.158, 8.621], [6.836, 8.935, 12.455], [7.31, 9.97, 7.268], [1.289, 6.4, 10.122], [10.391, 9.284, 10.647], [4.71, 5.647, 6.396], [9.026, 3.908, 10.2], [0.608, 2.029, 8.042], [0.932, 1.259, 5.532], [2.554, 0.423, 11.868], [3.703, 7.352, 8.074], [4.172, 4.992, 11.145], [5.804, 9.42, 7.336], [7.391, 1.06, 12.242], [9.017, 5.628, 11.912], [8.168, 1.87, 6.887], [0.011, 1.428, 9.42], [9.794, 10.191, 6.763], [2.346, 5.955, 16.06], [6.426, 1.954, 16.007], [8.555, 4.037, 11.812], [0.265, 6.257, 5.643], [1.03, 7.616, 7.716], [5.348, 8.243, 6.268], [2.071, 10.156, 7.185], [5.714, 8.797, 8.84], [7.937, 3.423, 7.26], [10.194, 2.766, 10.297], [8.584, 0.428, 7.51], [3.5, 1.022, 10.763], [4.43, 3.703, 10.23], [1.192, 6.878, 11.675], [6.418, 3.913, 7.083], [10.377, 4.962, 6.55], [2.784, 7.264, 5.658], [5.286, 6.684, 12.801], [0.706, 0.118, 10.107], [9.238, 5.59, 10.257], [4.266, 9.045, 14.298], [0.256, 6.779, 8.881], [5.985, 1.809, 11.919], [0.908, 8.512, 11.74], [2.973, 2.084, 6.962], [9.971, 8.107, 9.581], [0.846, 8.879, 5.316], [1.357, 8.236, 14.921], [8.918, 4.305, 6.305], [2.105, 7.566, 16.193], [3.607, 0.297, 24.62], [10.227, 7.295, 23.156], [6.093, 2.045, 22.856], [8.606, 5.49, 20.418], [6.091, 5.544, 22.864], [4.768, 7.258, 20.989], [7.492, 3.662, 20.299], [10.008, 3.823, 20.983], [5.447, 4.198, 17.014], [1.868, 1.612, 19.627], [0.842, 9.043, 22.864], [1.313, 3.542, 17.238], [0.84, 5.546, 22.87], [0.787, 7.357, 19.445], [9.898, 2.169, 18.98], [2.314, 2.046, 24.248], [8.481, 8.961, 20.497], [8.856, 3.794, 24.625], [8.816, 2.05, 22.661], [4.708, 8.919, 19.0], [10.015, 0.305, 20.988], [3.569, 2.052, 22.664], [7.568, 0.39, 20.27], [10.227, 3.795, 23.153], [3.66, 2.176, 20.48], [6.424, 4.536, 14.638], [0.982, 3.576, 19.419], [8.669, 2.048, 20.587], [6.092, 9.044, 22.861], [1.874, 9.316, 19.464], [4.823, 3.939, 20.991], [3.568, 9.043, 22.668], [3.605, 3.794, 24.623], [8.814, 5.544, 22.668], [2.313, 5.544, 24.253], [3.5, 8.932, 20.571], [3.489, 8.283, 16.602], [5.994, 7.272, 19.19], [2.313, 9.043, 24.252], [0.423, 0.209, 19.128], [8.856, 0.298, 24.615], [8.854, 7.295, 24.626], [7.562, 9.043, 24.249], [9.972, 5.595, 18.93], [10.23, 0.295, 23.148], [6.414, 3.794, 24.674], [3.564, 5.544, 22.666], [7.564, 2.046, 24.245], [3.604, 7.294, 24.621], [4.98, 0.296, 23.15], [6.417, 0.297, 24.674], [1.164, 3.793, 24.68], [3.309, 5.498, 20.552], [7.562, 5.544, 24.251], [0.983, 7.679, 17.365], [5.788, 3.979, 19.073], [1.167, 0.296, 24.674], [1.164, 7.297, 24.684], [6.414, 7.295, 24.677], [2.229, 3.8, 20.98], [4.355, 0.278, 20.98], [3.509, 3.4, 18.788], [4.976, 3.794, 23.149], [8.816, 9.041, 22.666], [4.553, 5.704, 18.918], [7.208, 5.564, 18.704], [0.842, 2.047, 22.861], [4.977, 7.293, 23.15], [5.442, 2.008, 19.256], [3.309, 4.467, 17.17], [9.957, 7.211, 21.021], [2.24, 7.227, 20.829], [5.862, 9.935, 16.428], [8.647, 9.93, 14.12], [2.156, 9.942, 13.649], [10.424, 2.112, 16.162], [7.302, 8.784, 18.819], [1.924, 5.507, 18.932], [7.433, 7.164, 20.727], [9.896, 8.892, 19.135], [7.387, 5.674, 16.286], [4.338, 7.529, 10.6], [3.687, 3.25, 15.532], [5.49, 3.094, 15.104], [0.058, 5.516, 16.757], [9.876, 9.086, 15.731], [5.791, 7.184, 17.016], [0.85, 0.649, 14.801], [5.182, 8.488, 15.757], [5.411, 2.354, 13.373], [10.494, 6.077, 12.465], [6.07, 0.066, 18.616], [6.586, 7.594, 14.727], [10.222, 0.218, 17.234], [9.094, 7.008, 16.088]]}, "structure_after_r2SCAN": {"cell_angstrom": [10.5, 10.5, 30.0], "elements": "Si Si O O Si O O Si O Si Si Si O O O O Si Si O O O O Si O O O O O Si O Si O O O O O Si O Si O Si O O O O O O O O O Si O Si Si Si Si O Si O O O O O Si Si O O O O O O Si O Hf O Hf O O O O O O O O O Hf O Hf Hf O O O O O O Hf Hf O Hf Hf O O O O O O Hf Hf O Hf Hf Hf O O Hf O Hf O O Hf O Hf O O Hf Hf O Hf O O O O O O Hf O O O O Hf O Hf O O O O Y Y O O O O Y O O W Y Y O O W O O Y O O O", "tags": "01100001000110100010110101011010010101101011100000010111000111101101010122212111112121121221121211112112222111212221222222221211222111221122111111111111111111111111111", "positions_angstrom": [[4.136, 7.156, 6.515], [8.031, 10.098, 12.553], [9.091, 4.06, 15.965], [8.192, 3.64, 8.834], [0.783, 10.255, 6.167], [3.46, 0.611, 9.199], [5.888, 6.121, 8.734], [4.105, 6.436, 11.752], [10.328, 5.417, 8.112], [1.398, 2.364, 6.661], [1.23, 7.497, 6.086], [6.674, 7.529, 12.999], [9.206, 9.775, 11.486], [1.045, 3.868, 6.237], [3.31, 2.662, 10.63], [9.166, 0.664, 9.032], [3.33, 0.616, 7.592], [4.938, 7.411, 9.131], [2.629, 6.61, 12.404], [4.761, 0.127, 7.053], [5.902, 3.014, 10.695], [7.925, 6.578, 12.563], [5.347, 4.935, 7.712], [5.025, 0.669, 11.233], [4.253, 4.158, 8.621], [6.86, 8.957, 12.291], [7.31, 9.97, 7.268], [1.299, 6.38, 10.105], [10.44, 9.276, 10.613], [4.71, 5.647, 6.396], [9.037, 3.91, 10.19], [0.608, 2.029, 8.042], [0.932, 1.259, 5.532], [2.539, 0.461, 11.829], [3.703, 7.352, 8.074], [4.26, 4.978, 11.151], [5.804, 9.42, 7.336], [7.434, 1.07, 12.108], [9.021, 5.64, 11.879], [8.168, 1.87, 6.887], [0.016, 1.423, 9.415], [9.794, 10.191, 6.763], [2.329, 5.948, 15.833], [6.53, 2.01, 15.844], [8.571, 4.048, 11.802], [0.265, 6.257, 5.643], [1.03, 7.616, 7.716], [5.348, 8.243, 6.268], [2.071, 10.156, 7.185], [5.714, 8.797, 8.84], [7.937, 3.423, 7.26], [10.2, 2.764, 10.29], [8.584, 0.428, 7.51], [3.511, 1.037, 10.746], [4.461, 3.698, 10.212], [1.214, 6.862, 11.655], [6.418, 3.913, 7.083], [10.377, 4.962, 6.55], [2.784, 7.264, 5.658], [5.292, 6.731, 12.776], [0.738, 0.106, 10.052], [9.245, 5.593, 10.23], [4.3, 9.116, 14.153], [0.256, 6.779, 8.881], [6.012, 1.786, 11.819], [0.966, 8.498, 11.683], [2.973, 2.084, 6.962], [9.97, 8.1, 9.57], [0.846, 8.879, 5.316], [1.325, 8.25, 14.73], [8.918, 4.305, 6.305], [2.08, 7.556, 15.984], [3.581, 0.267, 24.38], [10.201, 7.265, 22.916], [6.067, 2.015, 22.616], [8.577, 5.462, 20.183], [6.064, 5.514, 22.623], [4.731, 7.226, 20.774], [7.466, 3.63, 20.06], [9.98, 3.791, 20.747], [5.41, 4.206, 16.794], [1.841, 1.586, 19.378], [0.816, 9.013, 22.624], [1.252, 3.522, 17.004], [0.813, 5.516, 22.629], [0.747, 7.322, 19.218], [9.86, 2.146, 18.728], [2.288, 2.016, 24.008], [8.446, 8.93, 20.275], [8.829, 3.764, 24.384], [8.79, 2.02, 22.42], [4.629, 8.837, 18.777], [9.994, 0.292, 20.751], [3.543, 2.022, 22.424], [7.53, 0.37, 20.099], [10.2, 3.765, 22.913], [3.618, 2.157, 20.239], [6.404, 4.563, 14.443], [0.943, 3.549, 19.18], [8.64, 2.024, 20.35], [6.066, 9.014, 22.621], [1.829, 9.284, 19.243], [4.785, 3.918, 20.754], [3.541, 9.013, 22.427], [3.579, 3.764, 24.382], [8.787, 5.514, 22.428], [2.287, 5.514, 24.013], [3.444, 8.887, 20.343], [3.442, 8.301, 16.402], [5.953, 7.24, 18.99], [2.286, 9.013, 24.011], [0.395, 0.176, 18.9], [8.829, 0.267, 24.374], [8.828, 7.265, 24.386], [7.536, 9.013, 24.009], [9.938, 5.577, 18.699], [10.204, 0.265, 22.907], [6.388, 3.764, 24.434], [3.538, 5.514, 22.426], [7.538, 2.016, 24.004], [3.578, 7.264, 24.381], [4.954, 0.265, 22.91], [6.39, 0.267, 24.434], [1.138, 3.763, 24.44], [3.268, 5.467, 20.323], [7.536, 5.513, 24.011], [0.951, 7.656, 17.15], [5.757, 3.97, 18.846], [1.141, 0.266, 24.434], [1.138, 7.267, 24.444], [6.388, 7.265, 24.436], [2.192, 3.767, 20.743], [4.347, 0.241, 20.7], [3.461, 3.38, 18.553], [4.95, 3.764, 22.909], [8.79, 9.011, 22.426], [4.524, 5.678, 18.711], [7.182, 5.548, 18.489], [0.816, 2.017, 22.621], [4.95, 7.263, 22.91], [5.397, 2.015, 19.031], [3.253, 4.42, 16.929], [9.925, 7.179, 20.79], [2.197, 7.193, 20.601], [5.789, 9.999, 16.337], [8.589, 9.971, 14.046], [2.178, 10.038, 13.631], [10.288, 2.098, 15.984], [7.239, 8.775, 18.638], [1.889, 5.473, 18.701], [7.403, 7.129, 20.517], [9.852, 8.857, 18.908], [7.356, 5.698, 16.092], [4.309, 7.52, 10.585], [3.691, 3.188, 15.342], [5.52, 3.105, 14.96], [0.029, 5.497, 16.519], [9.828, 9.048, 15.582], [5.735, 7.179, 16.824], [0.813, 0.713, 14.679], [5.168, 8.541, 15.624], [5.42, 2.322, 13.254], [10.494, 6.088, 12.443], [5.954, 0.033, 18.539], [6.629, 7.716, 14.619], [10.165, 0.18, 17.04], [9.072, 6.99, 15.898]]}, "run_times": ["melt and quench of 2 cells with the learned potential PET-MAD, 64 runs (167 atoms): 2,083 to 6,681 s each on 4 vCPUs (AMD EPYC, Intel Xeon).", "r²SCAN relaxation, 128 runs (167 atoms): 107 to 625 s each on 16 vCPUs (AMD EPYC, Intel Xeon).", "HSE06 single point, 4 runs (167 atoms): 434 to 575 s each on 16 vCPUs (AMD EPYC)."]}